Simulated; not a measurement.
{"formula": "SrIr2In2", "space_group": "I4/mmm", "property": "electron–phonon coupling and superconductivity", "method": {"name": "Harmonic phonons and their coupling to the electrons by linear response in PBEsol, with spin–orbit coupling, and then the isotropic Eliashberg equations, with an assumed μ* of 0.13, the conventional value (arXiv:cond-mat/9604124), which we take at the phonons' root mean square energy", "program": "dft", "known_error": "In our tests on 11 heavy superconductors it gave 0.4 to 3.4 times the measured transition temperatures, and typically 0.8 times."}, "notes": ["The mesh of phonons stands for a supercell 13 Å wide. The electrons' smearing of 0.4 eV, with which the phonons were calculated, can hide a weak charge-density wave. For the sums over the Fermi surface, the phonons and their coupling were interpolated onto a much denser mesh.", "A transition temperature of zero means that none was found down to 0.1 K.", "It's in PBEsol since we don't run r²SCAN's linear response with spin–orbit coupling."], "caution": "Some of these results are doubtful; see the notes after them.", "values": {"electron_phonon_coupling_lambda": 0.3, "lambda_by_the_element_that_moves": {"Sr": 0.04, "Ir": 0.16, "In": 0.1}, "three_lowest_branches_share_of_lambda_percent": 54, "most_strongly_coupled_share_of_the_zone_that_gives_half_of_lambda_percent": 45, "superconducting_temperature_K": 0.0, "superconducting_temperature_at_other_mu_star_K": {"0.10": 0, "0.16": 0}, "superconducting_temperature_anisotropic_K": 0.0, "sommerfeld_coefficient_with_phonon_enhancement_mJ_per_K2_per_mol_of_formula_units": 6.4, "states_of_both_spins_at_fermi_level_per_eV_per_atom": 0.42, "plasma_energy_eV": 3.9, "root_mean_square_fermi_speed_1e6_m_per_s": 0.55, "coupling_weighted_logarithmic_mean_phonon_energy_meV": 9.2, "coupling_weighted_root_mean_square_phonon_energy_meV": 12, "lambda_times_mean_square_phonon_energy_meV2": 40, "phonon_energy_below_which_half_of_lambda_lies_meV": 8.3, "highest_phonon_energy_meV": 27}, "structure": {"cell": {"a": 4.506, "c": 11.067}, "sites": [["Sr", "2a", 0, 0, 0], ["Ir", "4e", 0, 0, 0.3905], ["In", "4d", 0, 0.5, 0.25]], "relaxed_in": "r²SCAN", "starting_structure": "a calculated one from the Open Quantum Materials Database"}, "ground_state": {"method": "r²SCAN", "program": "dft", "energy_above_hull_meV_per_atom": 0, "magnetic_order": "none"}, "notes_on_the_results": {"notes": ["The values aren't for the structure given, but for the one to which it relaxes again in PBEsol without spin–orbit coupling, where its volume is 1.9% smaller.", "With an eighth of the points on the mesh for the Fermi surface, λ comes out within 1%. The full mesh's density of states is within 3% of the converged one. The phonons' own mesh wasn't refined. At q = (0.5, 0, 0.5) in the reciprocal axes of the cell that is given, where a distortion would double the primitive cell, the phonons are merely interpolated, so an instability there could be missed."]}, "run_times": {"this_property": ["PBEsol single point, 2 runs (5 atoms): 5 s (75 k-points) and 12 s (864 k-points) on 4 vCPUs (Intel Xeon).", "PBEsol relaxation (5 atoms, 400 k-points, 5 steps): 13 s on 4 vCPUs (Intel Xeon).", "PBEsol+SOC DFPT electron–phonon coupling with its ground state, Boltzmann resistivity and Eliashberg equations (5 atoms, 432 k-points, 16-point q-mesh, 8,192-point fine k- and q-mesh): 2.6 h on 60 vCPUs (Intel Xeon).", "Together these used 153 vCPU-hours."]}}